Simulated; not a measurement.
{"formula": "Ag2CuTe2S6", "space_group": "C2/m", "property": "relaxed structure and formation energy", "method": {"name": "r²SCAN", "program": "dft", "known_error": "On compounds other than oxides and halides in our tests, it missed measured formation enthalpies by 0.06 eV per atom and volumes by 1.6% on average. Its competing phases and elements may have used any of our builds. Put on one zero, their energies agreed within 0.13 meV per atom in nine of ten, but about one magnetic run in fifty ended in another state."}, "notes": ["A learned potential took the relaxation's first steps, and DFT finished it. No distortion of lower symmetry was looked for, except any that an order of spins or orbitals brings, so the crystal may be unstable against one.", "The values with spin–orbit coupling rest on a further run, with no atom moved and the spins started along c. All the others leave it out.", "The hull is built from a list of measured and predicted phases of these elements, in the same method. Most of those were relaxed by a learned potential and then loosely by DFT, which in a few left the potential's cell as it was.", "In our tests the cohesive energies of 22 transition metals missed by 0.4 eV per atom on average, and a compound carries its elements' errors in proportion.", "The states at the Fermi level are averaged over about 0.1 eV.", "A label such as S1 counts that element's sites, in the structure's order.", "The formation energy is relative to fcc Ag, fcc Cu, trigonal Te and orthorhombic S₈.", "Our list of phases has no other structure of this formula, so none was compared."], "caution": "Some of these results are doubtful; see the notes after them.", "values": {"formation_energy_eV_per_atom": 0.002, "energy_above_hull_meV_per_atom": 104, "cohesive_energy_eV_per_atom": 2.9, "band_gap_eV": 0.0, "states_at_fermi_level_per_eV_per_atom": 0.29, "unenhanced_sommerfeld_coefficient_mJ_per_K2_per_mol_of_atoms": 0.69, "density_g_per_cm3": 5.11, "volume_Å3_per_atom": 21.49, "magnetic_order": "antiferromagnetic", "kind_of_order_is_decided_in_this_method": true, "net_moment_μB_per_formula_unit": 0.0, "formation_energy_with_spin_orbit_eV_per_atom": 0.009, "band_gap_with_spin_orbit_eV": 0.0, "states_at_fermi_level_with_spin_orbit_per_eV_per_atom": 0.3, "dimensions_of_bonding": 3, "is_polar": false, "nearest_neighbours_Å": {"Cu–S": 2.31, "Te–S": 2.59, "Ag–S": 2.66}, "neighbours": {"Ag": "6 S (2 at 2.66, 2 at 2.67 and 2 at 2.82 Å) [AgS₆ octahedron, angles 79 to 103°]", "Cu": "6 S (2 at 2.31 and 4 at 2.70 Å, the nearest two 180° apart) [CuS₆ octahedron, uneven bonds, angles 87 to 93°]", "Te": "6 S (2 at 2.59, 2 at 2.68 and 2 at 2.79 Å) [TeS₆ octahedron, angles 82 to 99°]", "S1": "1 Cu at 2.31 Å, 2 Ag at 2.67 Å and 2 Te at 2.79 Å", "S2": "2 Te at 2.59 and 2.68 Å, 2 Ag at 2.66 and 2.82 Å and 1 Cu at 2.70 Å"}, "shortest_distances_of_other_pairs_Å": {"Ag–Ag": 3.78, "Ag–Cu": 3.9}, "lowest_mixture_of_other_formulas": [{"formula": "Ag2TeS3", "space_group": "Cc", "share_of_atoms": 0.545, "formation_energy_eV_per_atom": -0.09, "structure_is_from": "the Materials Project"}, {"formula": "CuS", "space_group": "R-3m", "share_of_atoms": 0.182, "formation_energy_eV_per_atom": -0.293, "structure_is_from": "our own calculations"}, {"formula": "S", "share_of_atoms": 0.182}, {"formula": "Te", "share_of_atoms": 0.091}], "energy_above_that_mixture_meV_per_atom": 104}, "structure": {"cell": {"a": 6.538, "b": 11.428, "c": 6.791, "beta": 111.29}, "sites": [["Ag", "4g", 0, 0.1672, 0], ["Cu", "2c", 0, 0, 0.5], ["Te", "4h", 0, 0.3308, 0.5], ["S", "4i", 0.1966, 0, 0.2786], ["S", "8j", 0.2475, 0.3281, 0.2605]], "relaxed_in": "r²SCAN", "before_relaxation": {"source": "a calculated one from the Alexandria database", "space_group": "C2/m", "cell": {"a": 6.582, "b": 11.522, "c": 6.893, "beta": 111.95}, "sites": [["Ag", "4g", 0, 0.1673, 0], ["Cu", "2c", 0, 0, 0.5], ["Te", "4h", 0, 0.3311, 0.5], ["S", "4i", 0.1916, 0, 0.2804], ["S", "8j", 0.2447, 0.3264, 0.262]]}}, "notes_on_the_results": {"notes": ["Through its 6 S, Ag shares edges with 3 Ag, 2 Cu and 4 Te, and corners with 2 Cu and 4 Te. Through its 6 S, Cu shares edges with 4 Ag and 6 Te, and corners with 4 Ag. Through its 6 S, Te shares edges with 4 Ag, 3 Cu and 3 Te, and corners with 4 Ag.", "The CuS in the mixture lies 8 meV per atom below a measured form, which is in space group P6_3/mmc (COD 9009723).", "Only some starts reach its moments, and DFT often gives such a metal moments that the real one lacks, so this one's may not be real.", "Its Fermi level lies about 0.5 eV below a gap of about 0.3 eV, with 2 holes between them for every 22 atoms."]}, "run_times": {"relaxation_and_ground_state": ["The learned potential PET-MAD, first guess at the structure, which DFT may not use (11 atoms): 15 s on 4 vCPUs (AMD EPYC).", "r²SCAN single point, 5 runs (11 atoms): from 14 s (135 k-points, light settings) to 18 s (36 k-points, spin-polarised) on 4 vCPUs (AMD EPYC), summing to 76 s.", "r²SCAN single point, 13 runs: from 10 s (11 atoms, 135 k-points, spin-polarised, light settings) to 84 s (22 atoms, 256 k-points, spin-polarised) on 16 vCPUs, summing to 6.2 min.", "r²SCAN relaxation (11 atoms, 180 k-points, 6 steps): 16 s on 16 vCPUs (AMD EPYC).", "r²SCAN single point with band energies (22 atoms, 256 k-points, bands at 162 k-points, spin-polarised): 2.4 min on 16 vCPUs (AMD EPYC).", "r²SCAN single point with density of states (22 atoms, 48 k-points, 384-point k-mesh for the density of states, spin-polarised): 49 s on 16 vCPUs (AMD EPYC).", "r²SCAN+SOC single point with density of states (22 atoms, 48 k-points, 384-point k-mesh for the density of states): 2.1 min on 16 vCPUs (AMD EPYC).", "Together these used 3.2 vCPU-hours."]}}